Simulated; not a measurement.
{"material": "amorphous B₆₇Si₂₄N₉ at 2.292 g/cm³", "family": "covalent amorphous films", "design": {"base": "B", "second": "N", "second_percent": 9, "third": "Si", "third_percent": 24, "fourth": null, "fourth_percent": 0, "packing": 91}, "nominal_atomic_percent": {"B": 67.0, "N": 9.0, "Si": 24.0}, "method": "One cell of this glass, which learned potentials quenched from the melt and DFT then relaxed. One cell's values scatter about the glass's. Springs hindered gas molecules from forming while it was hot, and where there is Si they also hinder any O from bonding to C or H. The density is an input. So fast a quench leaves far more dangling bonds than a real film has, and the composition may really crystallise or unmix. VASP then calculated the cells in r²SCAN+rVV10 at one k-point, without spin. A cell counts as relaxed if no force is over 0.15 eV/Å. A learned potential proposes how the ions follow a strain or a field, and directions in which it slides are pinned. That can leave one cell's modulus a fifth too high. The moduli are Voigt's averages, an upper bound. Neighbours are counted within 0.4 Å of the sum of their covalent radii but not across four-membered rings, and their means are over the atoms other than hydrogen. The mean bond length averages each kind of bond's median, and leaves out bonds to hydrogen. The formation energy is from the elements' crystals and molecules, whose runs had their own cutoff and k-meshes, with no correction. The electrons' responses are plain r²SCAN's. The spectrum is of independent electrons on a finer mesh, with the empty bands raised by HSE06's shift. The index is at 633 nm, from ε∞ in a finite field, with that spectrum's dispersion. A defect's absorption can pull a cell's index below √ε∞.", "check_against_measurements": {"summary": "Against measurements on deposited films, at their measured densities, this method's mean error, and its root-mean-square error in a change, were: Young's modulus 15% high and 31% (9 cases, and 4 with no value); index 31% high and 76% (10 cases, and 7 with no value); dielectric constant κ 4% low and 23% (13 cases, and 1 with no value). Over amorphous materials of all sorts, they were 1% high and 2% for 50 bond lengths, and 1% high and 13% for 53 coordination numbers. The index did no better than predicting no change. No formation energy or thermal conductivity was compared.", "properties": {"Young's modulus": {"bar": "missed, with an error in a change of 31%, against a bar of 22% and 143% for predicting no change", "least_change_taken_as_resolved": "37%"}, "dielectric constant κ": {"bar": "missed, with an error in a change of 23%, against a bar of 15% and 40% for predicting no change", "least_change_taken_as_resolved": "27%"}, "mean bond length": {"bar": "missed, with an error in a change of 2.7% among films, against a bar of 2% and 22% for predicting no change", "least_change_taken_as_resolved": "4%"}, "mean coordination number": {"bar": "missed, with an error in a change of 13% (15% among films), against a bar of 10% and 69% for predicting no change", "least_change_taken_as_resolved": "17%"}}, "failed": {"refractive index": "an error in a change of 76%, against a bar of 3.5% and 18% for predicting no change"}}, "atoms_in_the_cell": {"B": 67, "N": 9, "Si": 24}, "density_g_per_cm3": 2.292, "youngs_modulus_gpa": 167.773, "mean_coordination": 4.66, "mean_bond_length_angstrom": 1.867, "formation_energy_ev_per_atom": 0.152, "pressure_gpa": -5.272, "bulk_modulus_gpa": 112.313, "shear_modulus_gpa": 67.054, "failures": [], "structure_from_the_learned_potential": {"cubic_cell_side_angstrom": 10.337, "positions_angstrom": {"B": [[7.854, 2.697, 0.468], [4.417, 3.985, 4.354], [1.424, 9.99, 5.315], [0.773, 2.346, 4.555], [9.061, 0.666, 6.387], [2.108, 0.794, 10.313], [8.702, 2.398, 9.225], [1.797, 0.691, 6.725], [2.787, 4.522, 4.589], [6.176, 4.594, 8.911], [3.16, 1.824, 6.288], [3.096, 2.197, 0.393], [4.644, 2.47, 7.051], [8.215, 3.635, 8.081], [5.91, 0.409, 9.07], [8.531, 9.588, 3.209], [8.457, 3.728, 4.66], [5.689, 7.3, 7.298], [6.235, 5.75, 10.316], [4.922, 2.312, 4.043], [7.052, 9.46, 9.138], [7.694, 6.049, 6.123], [6.63, 6.307, 8.662], [7.622, 10.279, 1.464], [4.888, 3.604, 8.309], [6.961, 2.895, 9.265], [2.91, 7.837, 10.159], [8.203, 8.74, 1.803], [3.54, 1.458, 4.558], [1.499, 2.208, 0.8], [5.982, 6.815, 5.674], [8.019, 9.197, 0.197], [7.522, 5.142, 7.676], [9.985, 3.477, 3.836], [3.265, 8.309, 2.25], [5.794, 1.862, 8.259], [5.821, 3.858, 1.772], [3.124, 0.159, 5.699], [10.054, 0.19, 2.835], [2.588, 8.376, 8.578], [8.623, 5.485, 4.855], [0.849, 0.669, 3.963], [8.095, 6.773, 7.701], [7.286, 7.762, 6.498], [6.177, 1.828, 6.482], [5.088, 6.636, 3.195], [7.324, 1.635, 1.705], [5.857, 2.286, 2.564], [6.917, 8.005, 8.211], [4.482, 3.386, 2.651], [7.122, 0.011, 4.19], [6.569, 4.048, 0.269], [2.433, 2.812, 4.938], [0.326, 1.001, 5.709], [8.537, 0.902, 2.696], [1.408, 2.32, 6.281], [7.349, 0.889, 5.682], [9.821, 3.782, 8.812], [0.889, 8.407, 5.484], [9.885, 8.821, 2.41], [5.671, 5.042, 3.004], [2.174, 1.79, 3.482], [5.395, 3.176, 5.631], [2.761, 2.73, 2.049], [9.308, 7.884, 0.931], [2.55, 0.049, 3.985], [7.073, 5.085, 1.585]], "N": [[9.609, 6.461, 0.937], [9.127, 6.331, 3.822], [4.141, 9.425, 5.976], [2.386, 8.42, 1.075], [5.845, 9.972, 3.624], [5.304, 7.32, 4.453], [3.275, 9.171, 3.387], [10.323, 4.253, 2.675], [4.322, 7.283, 2.147]], "Si": [[9.918, 9.043, 9.485], [3.062, 3.666, 9.267], [1.813, 10.218, 8.569], [9.959, 3.071, 0.435], [9.981, 7.054, 8.262], [4.276, 0.628, 0.074], [4.69, 8.952, 4.402], [8.312, 2.624, 6.336], [7.449, 2.188, 3.853], [5.605, 0.312, 2.001], [1.56, 7.393, 7.045], [9.984, 7.818, 4.071], [8.755, 0.484, 8.411], [0.127, 5.581, 10.024], [8.296, 9.285, 5.571], [1.204, 3.683, 7.728], [1.028, 9.584, 0.983], [4.453, 6.671, 0.515], [1.846, 4.464, 2.692], [9.037, 5.488, 2.266], [2.053, 5.284, 6.225], [6.515, 4.7, 4.989], [4.163, 8.491, 7.39], [2.377, 5.334, 0.455]]}}, "structure_relaxed_by_dft": {"cubic_cell_side_angstrom": 10.337, "positions_angstrom": {"B": [[7.607, 2.599, 0.435], [4.05, 3.769, 4.468], [1.386, 9.944, 5.307], [0.732, 2.29, 4.463], [9.041, 0.715, 6.386], [2.277, 0.782, 10.313], [8.724, 2.438, 9.373], [1.75, 0.679, 6.711], [2.574, 4.536, 4.543], [6.279, 4.597, 8.839], [3.091, 1.811, 6.276], [3.092, 2.299, 0.333], [4.579, 2.49, 7.019], [8.213, 3.689, 8.182], [5.955, 0.559, 9.111], [8.556, 9.681, 3.199], [8.527, 3.715, 4.683], [5.741, 7.388, 7.342], [6.247, 5.772, 10.279], [4.854, 2.28, 4.048], [7.136, 9.567, 9.176], [7.751, 6.099, 6.089], [6.695, 6.389, 8.688], [7.586, 10.243, 1.586], [4.947, 3.685, 8.194], [6.947, 2.882, 9.252], [2.855, 7.771, 10.199], [8.177, 8.717, 1.864], [3.496, 1.443, 4.554], [1.575, 1.989, 0.993], [6.057, 6.862, 5.703], [7.944, 9.067, 0.277], [7.557, 5.215, 7.698], [9.881, 3.303, 3.669], [3.284, 8.288, 2.277], [5.803, 1.897, 8.115], [5.812, 3.881, 1.863], [3.088, 0.142, 5.699], [10.11, 0.119, 2.75], [2.555, 8.362, 8.627], [8.685, 5.455, 4.832], [0.848, 0.601, 3.926], [8.171, 6.834, 7.686], [7.362, 7.827, 6.482], [6.152, 1.98, 6.363], [5.167, 6.658, 3.222], [7.253, 1.624, 1.736], [5.914, 2.317, 2.709], [6.985, 8.112, 8.208], [4.431, 3.413, 2.697], [7.036, 10.282, 4.345], [6.515, 4.064, 0.256], [2.377, 2.779, 4.891], [0.304, 0.992, 5.672], [8.692, 0.957, 2.458], [1.35, 2.312, 6.256], [7.365, 1.011, 5.613], [9.867, 3.838, 9.061], [0.898, 8.345, 5.441], [9.816, 8.753, 2.421], [5.865, 5.132, 2.983], [2.136, 1.706, 3.458], [5.276, 3.366, 5.691], [2.758, 2.748, 2.041], [9.133, 7.843, 0.885], [2.537, 0.005, 3.992], [6.991, 5.151, 1.54]], "N": [[9.551, 6.439, 0.866], [9.24, 6.211, 3.74], [4.105, 9.433, 6.02], [2.392, 8.417, 1.116], [5.818, 9.918, 3.705], [5.306, 7.299, 4.521], [3.275, 9.136, 3.414], [10.105, 4.008, 2.303], [4.354, 7.252, 2.17]], "Si": [[9.921, 9.082, 9.564], [3.148, 3.761, 9.192], [1.839, 10.233, 8.559], [10.085, 2.936, 0.691], [10.054, 7.153, 8.231], [4.393, 0.717, 0.157], [4.646, 8.912, 4.469], [8.341, 2.655, 6.402], [7.656, 2.167, 3.782], [5.61, 0.316, 2.114], [1.638, 7.401, 7.009], [10.122, 7.686, 4.012], [8.796, 0.526, 8.443], [0.101, 5.635, 9.925], [8.444, 9.292, 5.518], [1.144, 3.646, 7.768], [1.073, 9.626, 1.01], [4.445, 6.611, 0.542], [1.838, 4.474, 2.56], [8.942, 5.458, 2.162], [1.985, 5.265, 6.281], [6.619, 4.669, 4.911], [4.156, 8.502, 7.438], [2.325, 5.433, 0.373]]}}, "run_times": ["melt and quenches on learned NEPs in LAMMPS, and an anneal on PET-MAD-S 1.6, 6 runs (100 atoms): 3,832 to 6,537 s each on 4 vCPUs (AMD EPYC).", "r²SCAN+rVV10 relaxation in VASP, 6 runs (100 atoms): 746 to 1,628 s each on 16 vCPUs (AMD EPYC, Intel Xeon).", "r²SCAN response to a field in VASP, 3 runs (100 atoms): 734 to 915 s each on 16 vCPUs (Intel Xeon).", "r²SCAN+rVV10 force constants in VASP, 3 runs (100 atoms): 358 to 782 s each on 16 vCPUs (AMD EPYC, Intel Xeon).", "r²SCAN+rVV10 elastic constants in VASP, 6 runs (100 atoms): 531 to 1,253 s each on 16 vCPUs (AMD EPYC, Intel Xeon).", "HSE06 levels in VASP, 4 runs (100 atoms): 72 to 93 s each on 16 vCPUs (Intel Xeon).", "r²SCAN optical spectrum in VASP, 4 runs (100 atoms): 286 to 564 s each on 16 vCPUs (AMD EPYC, Intel Xeon).", "r²SCAN response to a field in VASP, with no result: 42 s on 16 vCPUs (Intel Xeon)."]}